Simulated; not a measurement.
{"material": "Ag(001) on Ti-ended Ti₅Si₃(10−11) (Mn₅Si₃ structure)", "family": "metal films on silicides and a germanide", "design": {"metal": "Ag(001)", "substrate": "Ti5Si3(10-11):Ti"}, "interface": "Ag(001) on Ti-ended Ti₅Si₃(10−11) (Mn₅Si₃ structure)", "metal_structure": "fcc", "model": "A clean film on a clean face, at 0 K. It is strained to a common cell with at least six of its atoms to a layer, and never to a smaller one or a multiple of that, even where the two lattices match, so it usually meets the face at many different sites. The work of adhesion is the work to part them, or twice the metal's surface energy if that is less. The contact angle follows from it by the Young–Dupré equation.", "method": "r²SCAN+rVV10 with PAW at 450 eV, in the DFT code. The learned potential PET-MAD searched for the face's reconstruction and the film's placing, and DFT relaxed the lowest that it found, with the ceramic's lower half held and the film's outer layers rigid. There is no dipole correction. Each material's crystal and surface energy, and an insulator's band edges, were calculated once beforehand, and aren't among this design's timed runs.", "check_against_measurements": {"summary": "No measurement of wetting was found for these crystals, so the values are unchecked. On insulating oxides and halides, the same method's changes were 0.73 J/m² off, against 0.84 for predicting none.", "properties": {}}, "warnings": ["This face's ending names its highest atoms, or an ionic crystal's highest cation, which needn't make up its whole outer plane."], "caution": "Some of these results are doubtful; see the notes after them.", "work_of_adhesion_J_per_m2": 2.55, "work_to_part_J_per_m2": 2.55, "work_to_part_before_sides_relax_J_per_m2": 2.86, "work_to_part_by_PET_MAD_J_per_m2": 2.24, "given_back_as_sides_relax_J_per_m2": {"film": 0.22, "ceramic": 0.09}, "contact_angle_degrees": 14, "metal_surface_energy_J_per_m2": 1.29, "ceramic_surface_energy_mean_of_both_faces_J_per_m2": 2.6, "first_layer_above_highest_ceramic_atom_angstrom": 1.66, "first_layer_to_nearest_ceramic_atom": {"Ag–Ti": {"least_angstrom": 2.56, "mean_angstrom": 2.79, "film_atoms": 15, "film_atoms_near_the_least": 13, "near_means_within_angstrom": 0.35}, "Ag–Si": {"least_angstrom": 2.48, "mean_angstrom": 3.15, "film_atoms": 15, "film_atoms_near_the_least": 5, "near_means_within_angstrom": 0.35}}, "in_the_top_angstrom_of_a_cell_of_the_bare_face": "5 Ti and 2 Si", "area_angstrom2": 122.1, "film_principal_strains": [0.0428, -0.0603], "angle_as_laid_between_film_shortest_in_plane_bond_and_face_shortest_repeat_degrees": 23.8, "k_mesh": [3, 2, 1], "crystals": ["Ti₅Si₃ is indexed in P63/mcm, with a = 7.432 Å, c = 5.100 Å, as DFT relaxed it. It started from the Crystallography Open Database's entry 1541130, which PET-MAD relaxed first."], "structure_relaxed_by_PET_MAD": {"cell_angstrom": [[5.95, 6.771, 0.0], [-12.077, 6.771, 0.0], [0.0, 0.0, 30.212]], "elements": ["Ti", "Ti", "Ti", "Ti", "Si", "Si", "Ti", "Ti", "Ti", "Ti", "Si", "Si", "Ti", "Ti", "Si", "Si", "Ti", "Ti", "Ti", "Ti", "Si", "Si", "Ti", "Ti", "Ti", "Ti", "Si", "Si", "Ti", "Ti", "Si", "Si", "Ti", "Ti", "Ti", "Ti", "Si", "Si", "Ti", "Ti", "Ti", "Ti", "Si", "Si", "Ti", "Ti", "Si", "Si", "Ti", "Ti", "Ti", "Ti", "Si", "Si", "Ti", "Ti", "Ti", "Ti", "Si", "Si", "Ti", "Ti", "Si", "Si", "Ti", "Ti", "Ti", "Ti", "Si", "Si", "Ti", "Ti", "Ti", "Ti", "Si", "Si", "Ti", "Ti", "Si", "Si", "Ti", "Ti", "Ti", "Ti", "Si", "Si", "Ti", "Ti", "Ti", "Ti", "Si", "Si", "Ti", "Ti", "Si", "Si", "Ag", "Ag", "Ag", "Ag", "Ag", "Ag", "Ag", "Ag", "Ag", "Ag", "Ag", "Ag", "Ag", "Ag", "Ag", "Ag", "Ag", "Ag", "Ag", "Ag", "Ag", "Ag", "Ag", "Ag", "Ag", "Ag", "Ag", "Ag", "Ag", "Ag", "Ag", "Ag", "Ag", "Ag", "Ag", "Ag", "Ag", "Ag", "Ag", "Ag", "Ag", "Ag", "Ag", "Ag", "Ag", "Ag", "Ag", "Ag", "Ag", "Ag", "Ag", "Ag", "Ag", "Ag", "Ag", "Ag", "Ag", "Ag", "Ag", "Ag"], "positions_angstrom": [[-6.672, 4.167, 16.654], [2.431, 4.167, 16.58], [-2.07, 4.101, 16.562], [-4.766, 10.816, 16.35], [-6.915, 6.664, 16.192], [2.12, 6.652, 16.108], [-4.296, 6.192, 16.336], [4.719, 6.225, 16.262], [-2.739, 8.879, 15.89], [0.204, 2.195, 15.888], [-10.827, 6.541, 15.744], [-1.758, 6.483, 15.799], [0.235, 8.313, 15.732], [-8.851, 8.331, 15.602], [-4.385, 3.724, 15.427], [-7.342, 10.474, 15.481], [-8.76, 5.238, 14.804], [0.213, 5.182, 14.858], [-2.7, 1.839, 14.83], [-5.752, 8.568, 14.856], [-1.188, 10.069, 14.256], [1.817, 3.302, 14.228], [-5.737, 5.557, 14.186], [3.312, 5.508, 14.165], [-2.747, 4.858, 13.837], [-5.805, 11.634, 13.807], [-0.734, 0.527, 13.904], [-3.778, 7.28, 13.935], [-1.208, 7.597, 13.53], [-10.235, 7.609, 13.484], [1.358, 7.172, 13.511], [-7.665, 7.196, 13.449], [-3.539, 9.629, 12.91], [-0.475, 2.852, 12.852], [-4.933, 2.855, 12.846], [-8.007, 9.644, 12.87], [-3.847, 12.1, 12.256], [-0.787, 5.33, 12.273], [-7.213, 4.917, 12.174], [1.797, 4.921, 12.165], [3.28, 7.609, 11.853], [-5.721, 7.619, 11.855], [-4.633, 5.187, 11.834], [4.382, 5.184, 11.819], [-2.714, 6.941, 11.525], [-11.728, 6.943, 11.512], [-1.326, 9.166, 11.437], [1.742, 2.402, 11.415], [-2.664, 3.892, 10.842], [-5.728, 10.663, 10.842], [0.312, 7.279, 10.842], [-8.702, 7.279, 10.842], [-1.046, 1.991, 10.234], [-4.109, 8.762, 10.234], [-2.729, 11.002, 10.189], [0.335, 4.232, 10.189], [-5.611, 3.558, 9.853], [-8.675, 10.329, 9.853], [-6.757, 5.976, 9.799], [2.257, 5.976, 9.799], [-4.151, 6.239, 9.484], [4.862, 6.239, 9.484], [-4.619, 12.629, 9.426], [-1.555, 5.858, 9.426], [2.596, 8.317, 8.8], [-6.418, 8.317, 8.8], [-1.872, 8.34, 8.846], [1.192, 1.57, 8.846], [-3.726, 3.977, 8.15], [-6.789, 10.748, 8.15], [-4.187, 10.36, 8.166], [-1.124, 3.589, 8.166], [-8.678, 6.296, 7.784], [0.336, 6.296, 7.784], [-1.553, 10.703, 7.892], [1.511, 3.932, 7.892], [-5.612, 5.69, 7.456], [3.402, 5.69, 7.456], [-1.098, 1.095, 7.441], [-4.162, 7.866, 7.441], [0.352, 9.311, 6.953], [-8.661, 9.311, 6.953], [-5.584, 12.683, 6.923], [-2.52, 5.912, 6.923], [1.961, 7.46, 6.247], [-7.053, 7.46, 6.247], [-2.552, 2.793, 6.05], [-5.615, 9.564, 6.05], [-2.42, 9.091, 6.084], [0.644, 2.32, 6.084], [-3.617, 11.328, 5.814], [-0.553, 4.557, 5.814], [-7.057, 4.899, 5.5], [1.957, 4.899, 5.5], [-4.392, 4.437, 5.65], [-7.456, 11.208, 5.65], [-12.372, 19.572, 18.632], [-10.457, 17.346, 18.239], [-8.191, 15.283, 17.928], [-5.899, 13.661, 18.462], [-15.266, 19.836, 17.727], [-14.844, 17.245, 18.468], [-12.703, 15.455, 18.39], [-10.577, 13.711, 18.522], [-8.389, 12.058, 18.713], [-18.118, 17.518, 18.597], [-16.626, 15.13, 18.163], [-14.412, 13.185, 18.381], [-6.08, 17.999, 18.181], [-4.199, 15.857, 18.419], [-13.563, 22.121, 17.967], [-12.372, 21.602, 20.575], [-10.359, 19.682, 20.524], [-8.426, 17.748, 20.205], [-6.327, 16.087, 20.398], [-4.313, 14.308, 20.677], [-14.453, 19.299, 20.516], [-12.491, 17.461, 20.486], [-10.49, 15.675, 20.545], [-8.358, 14.069, 20.573], [-6.388, 12.194, 20.78], [-16.443, 17.093, 20.694], [-14.508, 15.196, 20.54], [-12.502, 13.345, 20.533], [-10.418, 11.58, 20.566], [-8.319, 9.809, 20.502], [-12.448, 19.541, 22.674], [-10.429, 17.735, 22.674], [-8.41, 15.93, 22.674], [-6.392, 14.124, 22.674], [-16.45, 19.09, 22.674], [-14.431, 17.284, 22.674], [-12.412, 15.478, 22.674], [-10.394, 13.673, 22.674], [-8.375, 11.867, 22.674], [-18.433, 16.833, 22.674], [-16.414, 15.027, 22.674], [-14.396, 13.222, 22.674], [-6.427, 18.187, 22.674], [-4.408, 16.381, 22.674], [-14.467, 21.347, 22.674], [-12.466, 21.572, 24.712], [-10.447, 19.767, 24.712], [-8.428, 17.961, 24.712], [-6.409, 16.156, 24.712], [-4.39, 14.35, 24.712], [-14.449, 19.315, 24.712], [-12.43, 17.51, 24.712], [-10.411, 15.704, 24.712], [-8.393, 13.899, 24.712], [-6.374, 12.093, 24.712], [-16.432, 17.058, 24.712], [-14.414, 15.253, 24.712], [-12.395, 13.447, 24.712], [-10.376, 11.642, 24.712], [-8.357, 9.836, 24.712]]}, "structure_relaxed_by_DFT": {"cell_angstrom": [[5.95, 6.771, 0.0], [-12.077, 6.771, 0.0], [0.0, 0.0, 30.212]], "elements": ["Ti", "Ti", "Ti", "Ti", "Si", "Si", "Ti", "Ti", "Ti", "Ti", "Si", "Si", "Ti", "Ti", "Si", "Si", "Ti", "Ti", "Ti", "Ti", "Si", "Si", "Ti", "Ti", "Ti", "Ti", "Si", "Si", "Ti", "Ti", "Si", "Si", "Ti", "Ti", "Ti", "Ti", "Si", "Si", "Ti", "Ti", "Ti", "Ti", "Si", "Si", "Ti", "Ti", "Si", "Si", "Ti", "Ti", "Ti", "Ti", "Si", "Si", "Ti", "Ti", "Ti", "Ti", "Si", "Si", "Ti", "Ti", "Si", "Si", "Ti", "Ti", "Ti", "Ti", "Si", "Si", "Ti", "Ti", "Ti", "Ti", "Si", "Si", "Ti", "Ti", "Si", "Si", "Ti", "Ti", "Ti", "Ti", "Si", "Si", "Ti", "Ti", "Ti", "Ti", "Si", "Si", "Ti", "Ti", "Si", "Si", "Ag", "Ag", "Ag", "Ag", "Ag", "Ag", "Ag", "Ag", "Ag", "Ag", "Ag", "Ag", "Ag", "Ag", "Ag", "Ag", "Ag", "Ag", "Ag", "Ag", "Ag", "Ag", "Ag", "Ag", "Ag", "Ag", "Ag", "Ag", "Ag", "Ag", "Ag", "Ag", "Ag", "Ag", "Ag", "Ag", "Ag", "Ag", "Ag", "Ag", "Ag", "Ag", "Ag", "Ag", "Ag", "Ag", "Ag", "Ag", "Ag", "Ag", "Ag", "Ag", "Ag", "Ag", "Ag", "Ag", "Ag", "Ag", "Ag", "Ag"], "positions_angstrom": [[-6.635, 4.142, 16.609], [2.424, 4.175, 16.522], [-2.082, 4.081, 16.526], [-4.755, 10.749, 16.282], [-6.962, 6.641, 16.146], [2.097, 6.672, 16.036], [-4.333, 6.219, 16.33], [4.683, 6.254, 16.229], [-2.735, 8.843, 15.888], [0.193, 2.166, 15.869], [-10.846, 6.52, 15.758], [-1.808, 6.46, 15.745], [0.199, 8.298, 15.733], [-8.876, 8.349, 15.593], [-4.393, 3.708, 15.415], [-7.339, 10.468, 15.496], [-8.786, 5.221, 14.788], [0.192, 5.186, 14.844], [-2.709, 1.857, 14.772], [-5.782, 8.546, 14.823], [-1.206, 10.071, 14.237], [1.783, 3.301, 14.198], [-5.73, 5.552, 14.162], [3.306, 5.494, 14.151], [-2.778, 4.848, 13.796], [-5.818, 11.635, 13.792], [-0.735, 0.529, 13.897], [-3.767, 7.286, 13.95], [-1.206, 7.595, 13.511], [-10.244, 7.597, 13.483], [1.361, 7.17, 13.512], [-7.67, 7.19, 13.467], [-3.555, 9.632, 12.899], [-0.485, 2.847, 12.827], [-4.95, 2.851, 12.828], [-8.021, 9.638, 12.864], [-3.856, 12.099, 12.25], [-0.795, 5.326, 12.269], [-7.224, 4.912, 12.168], [1.792, 4.922, 12.156], [3.29, 7.606, 11.858], [-5.719, 7.613, 11.864], [-4.644, 5.174, 11.818], [4.38, 5.171, 11.813], [-2.728, 6.936, 11.522], [-11.736, 6.94, 11.507], [-1.324, 9.161, 11.433], [1.749, 2.398, 11.422], [-2.664, 3.892, 10.842], [-5.728, 10.663, 10.842], [0.312, 7.279, 10.842], [-8.702, 7.279, 10.842], [-1.046, 1.991, 10.234], [-4.109, 8.762, 10.234], [-2.729, 11.002, 10.189], [0.335, 4.232, 10.189], [-5.611, 3.558, 9.853], [-8.675, 10.329, 9.853], [-6.757, 5.976, 9.799], [2.257, 5.976, 9.799], [-4.151, 6.239, 9.484], [4.862, 6.239, 9.484], [-4.619, 12.629, 9.426], [-1.555, 5.858, 9.426], [2.596, 8.317, 8.8], [-6.418, 8.317, 8.8], [-1.872, 8.34, 8.846], [1.192, 1.57, 8.846], [-3.726, 3.977, 8.15], [-6.789, 10.748, 8.15], [-4.187, 10.36, 8.166], [-1.124, 3.589, 8.166], [-8.678, 6.296, 7.784], [0.336, 6.296, 7.784], [-1.553, 10.703, 7.892], [1.511, 3.932, 7.892], [-5.612, 5.69, 7.456], [3.402, 5.69, 7.456], [-1.098, 1.095, 7.441], [-4.162, 7.866, 7.441], [0.352, 9.311, 6.953], [-8.661, 9.311, 6.953], [-5.584, 12.683, 6.923], [-2.52, 5.912, 6.923], [1.961, 7.46, 6.247], [-7.053, 7.46, 6.247], [-2.552, 2.793, 6.05], [-5.615, 9.564, 6.05], [-2.42, 9.091, 6.084], [0.644, 2.32, 6.084], [-3.617, 11.328, 5.814], [-0.553, 4.557, 5.814], [-7.057, 4.899, 5.5], [1.957, 4.899, 5.5], [-4.392, 4.437, 5.65], [-7.456, 11.208, 5.65], [-12.368, 19.573, 18.573], [-10.411, 17.43, 18.243], [-8.21, 15.29, 17.923], [-5.9, 13.674, 18.382], [-15.265, 19.874, 17.719], [-14.816, 17.267, 18.379], [-12.655, 15.513, 18.397], [-10.599, 13.668, 18.424], [-8.404, 12.03, 18.671], [-18.119, 17.552, 18.496], [-16.575, 15.146, 18.204], [-14.332, 13.195, 18.295], [-6.086, 17.923, 18.127], [-4.159, 15.853, 18.342], [-13.495, 22.117, 17.892], [-12.393, 21.586, 20.512], [-10.346, 19.711, 20.43], [-8.378, 17.819, 20.227], [-6.381, 16.019, 20.279], [-4.308, 14.307, 20.588], [-14.456, 19.279, 20.439], [-12.464, 17.482, 20.46], [-10.467, 15.682, 20.432], [-8.393, 14.013, 20.523], [-6.372, 12.198, 20.683], [-16.451, 17.071, 20.582], [-14.5, 15.194, 20.462], [-12.466, 13.369, 20.469], [-10.45, 11.536, 20.479], [-8.319, 9.797, 20.435], [-12.448, 19.535, 22.561], [-10.43, 17.729, 22.561], [-8.411, 15.924, 22.561], [-6.392, 14.118, 22.561], [-16.451, 19.084, 22.561], [-14.432, 17.278, 22.561], [-12.413, 15.472, 22.561], [-10.394, 13.667, 22.561], [-8.375, 11.861, 22.561], [-18.434, 16.827, 22.561], [-16.415, 15.021, 22.561], [-14.396, 13.215, 22.561], [-6.428, 18.181, 22.561], [-4.409, 16.375, 22.561], [-14.467, 21.34, 22.561], [-12.466, 21.566, 24.599], [-10.448, 19.761, 24.599], [-8.429, 17.955, 24.599], [-6.41, 16.15, 24.599], [-4.391, 14.344, 24.599], [-14.45, 19.309, 24.599], [-12.431, 17.504, 24.599], [-10.412, 15.698, 24.599], [-8.393, 13.893, 24.599], [-6.374, 12.087, 24.599], [-16.433, 17.052, 24.599], [-14.414, 15.247, 24.599], [-12.395, 13.441, 24.599], [-10.376, 11.636, 24.599], [-8.358, 9.83, 24.599]]}, "notes_on_the_results": {"warnings": ["The first layer's atoms have moved sideways against one another by 0.6 Å in rms, so that layer has turned or rearranged under the rest of the film, and the results are for that structure. In PET-MAD this placing takes 2.24 J/m² to part, against a median of 2.33 for all 16."]}, "run_times": ["search of a film's placings with PET-MAD (156 atoms): 266 s on 16 vCPUs (AMD EPYC).", "r²SCAN+rVV10 relaxation of a slab, 5 runs (60 to 156 atoms): 59 to 799 s each on 16 vCPUs (AMD EPYC, Intel Xeon)."]}